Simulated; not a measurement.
{"series": "Capture at the levels of Mg_Al–Zr_Al in α-Al₂O₃", "what_changes": "the charge", "about": "These values are gathered from the members' own records, and the series may have further members that aren't given here. A pair of members is compared in the methods that have both. The methods disagree on it if two put it in opposite orders, each by more than any stated margin, and it's otherwise too close to tell if one is within that margin. Signs are counted likewise. A percentage is null where the mean size is within the margin. Agreement between methods doesn't show that they're right.", "quantities": [{"quantity": "the level above the valence band, in eV", "methods_and_checks": ["DFT, in supercells of 120 to 224 sites, with the screened hybrid HSE06, r²SCAN with 1/ε∞ of exact exchange (DD-r²SCAN), the middle-range hybrid HISS and plain r²SCAN. Each has its own band edges and its own curves, along the line between the two charges' minima. A small v is a vacancy. HSE06's levels passed their lab check, missing 55 measured ones, mostly in Si, Ge and GaN, by 0.13 eV on average (10% of the gap), while HISS's and r²SCAN's failed it. HSE06's differences within a host missed by 0.14 eV, nearly their own mean size, its only three in oxides were about 0.4 eV too shallow, and no gate oxide or silicon nitride was checked."], "members": [{"member": "(+1/0)", "DD-r²SCAN": 1.37, "HISS": 0.82}, {"member": "(0/-1)", "HSE06": 6.56, "DD-r²SCAN": 7.54, "HISS": 7.14, "r²SCAN": 5.83}, {"member": "(-1/-2)", "note": "Its own record has further notes.", "HSE06": 7.85, "DD-r²SCAN": 8.92, "HISS": 8.57, "r²SCAN": 7.04}]}, {"quantity": "the mean of the two charges' relaxation energies, in eV", "methods_and_checks": ["DFT, in supercells of 120 to 224 sites, with the screened hybrid HSE06, r²SCAN with 1/ε∞ of exact exchange (DD-r²SCAN), the middle-range hybrid HISS and plain r²SCAN. Each has its own band edges and its own curves, along the line between the two charges' minima. A small v is a vacancy. These missed their lab check: 20 in HSE06, mostly in GaN, were too large by 0.17 eV on average (53% of their mean), as an offset and not a factor, though changes within a host were good to 28%."], "members": [{"member": "(+1/0)", "note": "HSE06's, DD-r²SCAN's and HISS's rest on an extended curve.", "HSE06": 1.44, "DD-r²SCAN": 1.67, "HISS": 1.65}, {"member": "(0/-1)", "HSE06": 1.17, "DD-r²SCAN": 1.23, "HISS": 1.23, "r²SCAN": 1.15}, {"member": "(-1/-2)", "note": "Its own record has further notes. r²SCAN's rests on an extended curve.", "HSE06": 1.13, "DD-r²SCAN": 1.2, "HISS": 1.19, "r²SCAN": 1.11}], "agreement": {"margin": 0.03, "all methods": {"on_each_member's_sign": {"agree": 3, "disagree": 0}, "on_each_pair's_order": {"disagree": 0}}, "DD-r²SCAN against HSE06": {"on_each_member's_sign": {"agree": 3, "disagree": 0}, "on_each_pair's_order": {"disagree": 0}, "mean_difference": 0.12, "mean_absolute_difference_as_percent_of_the_mean_size": 9.6, "mean_absolute_difference_in_changes_between_members_as_percent_of_their_mean_size": 54.8}, "HISS against HSE06": {"on_each_member's_sign": {"agree": 3, "disagree": 0}, "on_each_pair's_order": {"agree": 3, "disagree": 0}, "mean_difference": 0.11, "mean_absolute_difference_as_percent_of_the_mean_size": 8.8, "mean_absolute_difference_in_changes_between_members_as_percent_of_their_mean_size": 48.4}, "r²SCAN against HSE06": {"on_each_member's_sign": {"disagree": 0}, "on_each_pair's_order": {"disagree": 0}, "mean_difference": -0.02, "mean_absolute_difference_as_percent_of_the_mean_size": 1.7, "mean_absolute_difference_in_changes_between_members_as_percent_of_their_mean_size": 0.0}}}, {"quantity": "the classical barrier to capturing an electron, in eV, where the level is in the gap and the curves give one under 2.5", "methods_and_checks": ["DFT, in supercells of 120 to 224 sites, with the screened hybrid HSE06, r²SCAN with 1/ε∞ of exact exchange (DD-r²SCAN), the middle-range hybrid HISS and plain r²SCAN. Each has its own band edges and its own curves, along the line between the two charges' minima. A small v is a vacancy. These missed their lab check: half of 16 in HSE06 were 0.12 to 2.3 eV where the measured activation energy is under 0.09, so a high one doesn't show that the real capture is slow."], "members": [{"member": "(+1/0)", "note": "HSE06's is over 2.5."}, {"member": "(0/-1)", "note": "HSE06's, DD-r²SCAN's and r²SCAN's rest on an extended curve.", "HSE06": 0.03, "r²SCAN": 0.01}, {"member": "(-1/-2)", "note": "Its own record has further notes.", "DD-r²SCAN": 0.0, "HISS": 0.02}]}]}